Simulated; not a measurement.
{"step": "SiF* + H* → HF* + Si*", "face": "CoSi(100)", "about": "Part of a network of reactions for the thermal atomic layer deposition of CoSi on itself. The slab was cut from the crystal at rev-vdW-DF2's lattice (a = 4.419 Å), and is 7.5 Å thick, with its lowest 50% of atoms held and Co and Si outermost. In rev-vdW-DF2 it had the lowest surface energy, by only 1 to 3%, of 29 endings of 6 low-index faces that aren't polar, each in its smallest cell, at chemical potentials midway between those of the film's equilibria with its two neighbouring solids. In rev-vdW-DF2's tests of this slab with Cl, CO and an adatom, a finer k-mesh than the energies' moved an energy of adsorption by up to 0.008 eV (0.5%), a wider cell (where the site was the same) by 0.005 eV (0.3%), and more held layers by 0.01 eV (0.7%), where the percentages are of those energies' mean size. The clean slab has no moment in rev-vdW-DF2, but r²SCAN+rVV10 has a magnetic state that is 20 meV an atom lower, which isn't used.", "method": "Plane-wave PAW DFT in our DFT code. rev-vdW-DF2 made the structures and vibrations, from starts that learned potentials proposed, and r²SCAN+rVV10, optB88-vdW and RPBE are single points on those structures. optB88-vdW is close kin to rev-vdW-DF2, so their agreement shows little, and RPBE has no dispersion, so it binds large fragments too weakly. A star marks what is adsorbed. Each fragment is alone in its cell on a clean face, where a film that grows is crowded and rough. Energies are electronic, with no zero-point energy unless they say so. The slab is Co48Si48, with its lowest 48 atoms held, in a cell of 1.17 nm² by 22.5 Å, with a dipole correction. Its k-mesh is 2×2 shifted for structures and 3×3 for energies, which are extrapolated from a Gaussian smearing of 0.2 eV. Each energy had a search for lower electronic states. rev-vdW-DF2's also tested for a magnet, and the other methods have spin only where it found one. Wavenumbers are with the slab held still, so by the reduced mass the stretch of a bond to one of its atoms is too low, by up to about half where that atom is much the lighter. Reactants and products are each at their lowest found, and apart, from runs that aren't among those timed here. Atoms count as bonded within 1.22 times the sum of their covalent radii plus 0.1 Å, and hollows of different stacking aren't told apart.", "search": "The learned potential PET-MAD began 18 scans and 40 guesses with the bonds half made, and refined the lowest, which it also tried at 24 other places. Another learned potential climbed from 32 copies of the lowest tops. DFT tried 2 of the lowest paths, and a lower one may exist. Moves between sites and conformers are taken to be faster than the step. One calculator jumped between all these structures, which is the likely cause of any warning on its trajectory's energy.", "known_errors": ["Against 15 barriers of small molecules on Ru, Rh, Ir and NiAl, derived from measurements (three are those of functionals that match molecular beams, one of them RPBE), the mean absolute error was 0.41 eV (46% of the mean size) in rev-vdW-DF2, 0.50 (55%) in r²SCAN+rVV10, 0.35 (39%) in optB88-vdW and 0.16 (18%) in RPBE. On average rev-vdW-DF2 put the 7 from the gas 0.56 eV (77%) too low, the 5 splittings on the surface 0.29 eV (31%) too low and the 3 recombinations 0.28 eV (22%) too high. In rev-vdW-DF2, 29 differences between them of over 0.2 eV (0.87 on average) were 58% off, and 86% had the right sign. So rev-vdW-DF2 missed our pass mark (0.2 eV and 25%, with differences under 50% off and 85% right in sign). RPBE met it. Trends between faces are barely tested. No measured case had a halogen, a precursor or a large ligand, or was on Mo or a silicide.", "A random 162 steps were searched again on PET-MAD alone, about three times as hard and from another seed. In rev-vdW-DF2 its top was over 0.1 eV lower (about 14% of a typical barrier) in 24, and that much higher in 11. Only 10 of the lower ones were converged saddles that lead to the products, and those were at most 0.5 eV lower.", "As a test of the program alone, VASP made r²SCAN+rVV10 single points on the same structures for 1099 steps of smaller fragments without spin. Its barriers differed from our DFT code's by a mean 0.004 eV (0.6% of their mean size), and by at most 0.03."], "outcome": "The top is a saddle that was converged on DFT's forces, with a negative curvature along its mode. DFT relaxations from its two sides gave the structures before and after it. Those could stop at 0.05 eV/Å, so either may be a shelf and no true minimum.", "top_above_the_reactants_eV": {"rev-vdW-DF2": 1.51, "r²SCAN+rVV10": 1.81, "optB88-vdW": 1.54, "RPBE": 1.54, "range": "0.30 eV, 19% of their mean size (0.30 eV without RPBE)"}, "reaction_energy_eV": {"rev-vdW-DF2": 1.18, "r²SCAN+rVV10": 1.31, "optB88-vdW": 1.2, "RPBE": 1.08, "range": "0.23 eV, 19% of their mean size (0.13 eV without RPBE)", "signs": "agree"}, "rates": {"about": "By transition-state theory, at kT/h over the highest in free energy of the top and the two sides, with no tunnelling, diffusion or count of equivalent paths. Where two fragments meet, a constant is per site, and is to be multiplied by both coverages. The adsorbate's atoms vibrate harmonically on a rigid slab, with imaginary modes and those under 50 cm⁻¹ raised to that, which understates the entropy of what is loosely bound.", "°C": [200, 300, 400], "forward": {"rev-vdW-DF2_zero_point_change_to_the_top_eV": -0.08, "rev-vdW-DF2_prefactor_over_the_top_at_300_°C_per_s": "8.0e+12", "log10_rate_constant_per_s": {"rev-vdW-DF2": [-2.3, 0.4, 2.3], "r²SCAN+rVV10": [-5.5, -2.2, 0.1], "optB88-vdW": [-2.7, 0.1, 2.1], "RPBE": [-2.7, 0.1, 2.1], "range": [3.2, 2.6, 2.2], "range_without_RPBE": [3.2, 2.6, 2.2]}}, "backward": {"rev-vdW-DF2_zero_point_change_to_the_top_eV": -0.12, "rev-vdW-DF2_prefactor_over_the_top_at_300_°C_per_s": "4.1e+11", "log10_rate_constant_per_s": {"rev-vdW-DF2": [9.5, 9.8, 10.1], "r²SCAN+rVV10": [7.7, 8.3, 8.8], "optB88-vdW": [9.3, 9.7, 10.0], "RPBE": [8.1, 8.7, 9.1], "range": [1.8, 1.5, 1.3], "range_without_RPBE": [1.8, 1.5, 1.3]}}}, "in_rev-vdW-DF2": {"apart": {"SiF*": "Si to 2 Co and 2 Si", "H*": "H to 1 Co and 1 Si", "HF*": "no bond to the slab", "Si*": "Si to 3 Co and 2 Si"}, "along_the_path": {"before": {"eV_against_the_top_on_the_structures_mesh": -1.43, "parting_F1–Si2_Å": 1.61, "forming_F1–H3_Å": 2.98, "bonded": "Si to 2 Co and 3 Si; H to 1 Co and 1 Si"}, "top": {"eV_against_the_top_on_the_structures_mesh": 0.0, "parting_F1–Si2_Å": 2.04, "forming_F1–H3_Å": 1.11, "bonded": "Si to 2 Co and 2 Si"}, "after": {"eV_against_the_top_on_the_structures_mesh": -0.33, "parting_F1–Si2_Å": 3.67, "forming_F1–H3_Å": 0.95, "bonded": "Si to 3 Co and 2 Si"}}, "at_the_top": {"bonds_to_the_slab_Å": {"Si2–Co(s)": [2.33, 2.44], "Si2–Si(s)": [2.49, 2.61]}, "own_bonds_Å": {"F1–Si2": 2.04, "F1–H3": 1.11}, "bader_charge_e": 0.16, "bader_charges_e": {"F1": -0.74, "Si2": 0.48, "H3": 0.42}, "work_function_eV": {"clean": 4.79, "with_it": 5.03}, "d_band_centre_of_the_bonded_atoms_when_clean_eV": -1.2, "largest_move_of_a_slab_atom_Å": 0.18, "wavenumbers_cm-1": "493i 98 120 215 227 258 494 756 940", "structure_Å": "F1 0.00 0.00 2.33; Si2 -0.72 1.60 1.31; H3 0.00 -0.76 1.52; Co(s) -0.23 0.73 -0.92; Si(s) -1.29 3.05 -0.78; Si(s) 1.34 2.34 0.11; Co(s) -2.64 1.36 0.00"}}, "run_times": ["a search for a fragment's poses with the learned potential PET-MAD (98 atoms): 219 s on 16 vCPUs (AMD EPYC).", "a search for a step's saddles with the learned potential PET-MAD (99 atoms): 1,357 s on 16 vCPUs (Intel Xeon).", "rev-vdW-DF2 search for a saddle and its ends in our DFT code, with the learned potential PET-MAD choosing the steps (99 atoms): 1,862 s on 16 vCPUs (Intel Xeon).", "rev-vdW-DF2 relaxation of a slab in our DFT code (96 atoms): 26 s on 16 vCPUs (AMD EPYC).", "rev-vdW-DF2 single point on a slab in our DFT code, with a search for lower electronic states, 3 runs (96 to 99 atoms): 20 to 396 s each on 16 vCPUs (AMD EPYC).", "r²SCAN+rVV10 single point on a slab in our DFT code, with a search for lower electronic states, 2 runs (96 to 99 atoms): 140 to 240 s each on 16 vCPUs (AMD EPYC).", "optB88-vdW single point on a slab in our DFT code, with a search for lower electronic states, 2 runs (96 to 99 atoms): 38 to 73 s each on 16 vCPUs (AMD EPYC, Intel Xeon).", "RPBE single point on a slab in our DFT code, with a search for lower electronic states, 2 runs (96 to 99 atoms): 33 to 57 s each on 16 vCPUs (AMD EPYC, Intel Xeon).", "searches for saddles and their ends with a learned potential, and not DFT (99 atoms): 23 s on one shared H100.", "rev-vdW-DF2 force constants of an adsorbate by finite differences in our DFT code (99 atoms): 265 s on 16 vCPUs (AMD EPYC)."]}